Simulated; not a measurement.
{"formula": "MgHgS2", "space_group": "P3m1", "property": "elastic stiffness", "method": {"name": "r²SCAN, from the stresses under strains of about 1% with the atoms relaxed, at 0 K", "program": "dft", "known_error": "In our tests of r²SCAN on semiconductors and insulators without moments, the bulk modulus was typically 6% from the measured one (167 crystals), and the shear modulus 4%, mostly too high (57)."}, "notes": ["The constants are the independent ones, in Voigt's notation, with x along a and y in the plane of a and b.", "The first three moduli are a polycrystal's, as Hill's means of Reuss's and Voigt's bounds, and they give the sound speeds and the Debye temperature. The hydrostatic bulk modulus is a single crystal's, in the limit of zero pressure. The minimum conductivity is Cahill's estimate of what vibrations alone would carry in the same solid fully disordered, at high temperature, and isn't the crystal's.", "An elastically stable crystal can still have unstable vibrations.", "The values leave out spin–orbit coupling."], "caution": "The crystal's structure or ground state is in some doubt; see the notes after the results.", "structure": {"cell": {"a": 4.108, "c": 6.66}, "sites": [["Mg", "1a", 0, 0, 0], ["Hg", "1b", "1/3", "2/3", 0.4892], ["S", "1a", 0, 0, 0.6309], ["S", "1b", "1/3", "2/3", 0.105]], "relaxed_in": "r²SCAN", "starting_structure": "a calculated one from the Open Quantum Materials Database"}, "values": {"bulk_modulus_GPa": 58.6, "shear_modulus_GPa": 17.1, "young_modulus_GPa": 46.9, "poisson_ratio": 0.37, "elastically_stable": true, "elastic_constants_GPa": {"C11": 82.8, "C12": 50.1, "C13": 42.0, "C33": 94.0, "C44": 14.6, "C14": 0.0}, "density_g_per_cm3": 4.93, "hydrostatic_bulk_modulus_GPa": 58.6, "bulk_modulus_bounds_GPa": [58.6, 58.6], "shear_modulus_bounds_GPa": [16.8, 17.5], "universal_anisotropy_index": 0.21, "bulk_over_shear_modulus": 3.42, "young_moduli_along_x_y_z_GPa": [48.7, 48.7, 67.5], "linear_compressibilities_along_x_y_z_per_TPa": [5.8, 5.8, 5.45], "longitudinal_sound_speed_km_per_s": 4.07, "transverse_sound_speed_km_per_s": 1.86, "mean_sound_speed_km_per_s": 2.1, "debye_temperature_K": 216, "minimum_lattice_thermal_conductivity_W_per_m_K": 0.52}, "ground_state": {"method": "r²SCAN", "program": "dft", "energy_above_hull_meV_per_atom": 40, "magnetic_order": "none"}, "notes_on_the_results": {"notes": ["The remaining notes are on the crystal's structure and ground state.", "Another structure of this formula, one from Alexandria in space group Pna2_1, lies 5 meV per atom below the crystal.", "Without spin–orbit coupling, a narrow gap in r²SCAN of a compound of Sb, Te, Hg or Tl can be too wide as well as too narrow."]}, "run_times": {"this_property": ["r²SCAN relaxation in a fixed cell for the elastic constants, 5 runs (4 atoms, 240 k-points): from 10 s (2 steps) to 47 s (4 steps) on 4 vCPUs, summing to 2.4 min."]}}